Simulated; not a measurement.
{"formula": "Nb2Pd3Se8", "space_group": "Pbam", "property": "effective masses", "method": {"name": "r²SCAN without spin–orbit coupling or phonons, as the bare bands' conductivity masses, averaged over each edge's carriers at 300 K", "program": "The DFT code and BoltzTraP2 26.3.1", "known_error": "In our tests against HSE06 with spin–orbit coupling, r²SCAN's mean masses were 8% off for the electrons of 12 semiconductors and 13% off for the holes of nine, which were mostly too light."}, "notes": ["A carrier's mass is the harmonic mean over directions.", "The distance to the next band is the least at one k-point, among the states within 0.1 eV of the edge.", "Coordinates of k are in the reciprocal axes of the conventional cell."], "structure": {"cell": {"a": 11.029, "b": 15.384, "c": 3.592}, "sites": [["Pd", "2a", 0, 0, 0], ["Pd", "4g", 0.1398, 0.2776, 0], ["Nb", "4h", 0.2, 0.8776, 0.5], ["Se", "4g", 0.0316, 0.8427, 0], ["Se", "4g", 0.2227, 0.0011, 0], ["Se", "4h", 0.0672, 0.3756, 0.5], ["Se", "4h", 0.2341, 0.7131, 0.5]], "relaxed_in": "r²SCAN", "starting_structure": "a calculated one from the Materials Project"}, "values": {"electron_mass_mₑ": 0.65, "electron_masses_by_direction_mₑ": {"along a": 0.46, "along c": 0.64, "along b": 1.1}, "electron_density_of_states_mass_mₑ": 1.2, "effective_density_of_conduction_states_at_300_K_per_cm3": 3.2e+19, "conduction_bottom_at": "Γ", "distance_to_the_next_conduction_band_eV": 0.02, "hole_mass_mₑ": 1.6, "hole_masses_by_direction_mₑ": {"along b": 1.3, "along c": 1.8, "along a": 1.9}, "hole_density_of_states_mass_mₑ": 2.4, "effective_density_of_valence_states_at_300_K_per_cm3": 9.3e+19, "valence_top_at": "near k = (0, 0.44, 0)", "distance_to_the_next_valence_band_eV": 0.0}, "ground_state": {"method": "r²SCAN", "program": "dft", "energy_above_hull_meV_per_atom": 0, "magnetic_order": "none"}, "notes_on_the_results": {"notes": ["The remaining notes are on the crystal's structure and ground state.", "At its size, the gap in r²SCAN is typically 20 to 40% too narrow, by our tests, and can be under half the real one."]}, "run_times": {"this_property": ["r²SCAN single point with band energies, 6 runs (26 atoms, 40 k-points): from 28 s (bands at 28 k-points) to 2.6 min (bands at 255 k-points) on 16 vCPUs (AMD EPYC), summing to 11 min.", "r²SCAN single point with band energies (26 atoms, 40 k-points, bands at 1 k-point): 44 s on 4 vCPUs (AMD EPYC).", "BoltzTraP2, band interpolation and Boltzmann transport (26 atoms, 12 bands, 664 irreducible k-points): 11 s on 4 vCPUs (AMD EPYC).", "Together these used 3.0 vCPU-hours."]}}